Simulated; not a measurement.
{"formula": "Cs2RbCrCl6", "space_group": "Fm-3m", "property": "relaxed structure and formation energy", "method": {"name": "r²SCAN+U+rVV10 (U = 1 eV on Cr)", "program": "dft", "known_error": "On oxides and halides with a U in our tests, it missed measured formation enthalpies by 0.03 eV per atom and volumes by 2% on average. Its competing phases and elements may have used any of our builds. Put on one zero, their energies agreed within 0.13 meV per atom in nine of ten, but about one magnetic run in fifty ended in another state."}, "notes": ["A learned potential took the relaxation's first steps, and DFT finished it. No distortion of lower symmetry was looked for, except any that an order of spins or orbitals brings, so the crystal may be unstable against one.", "The hull is built from a list of measured and predicted phases of these elements, in the same method. Most of those were relaxed by a learned potential and then loosely by DFT, which in a few left the potential's cell as it was.", "The energies of the metals with a U, and of O₂, F₂ and Cl₂, each have a shift that is fitted to measured formation enthalpies.", "The formation energy is relative to bcc Cs, bcc Rb, Cr's fitted energy and Cl₂'s fitted energy.", "Our list of phases has no other structure of this formula, so none was compared.", "Its gap is called direct or indirect in the zone of the magnetic cell, which is twice as large as the crystal's primitive cell and folds its bands.", "In our tests on five chlorides and bromides, the gap in r²SCAN with a U was up to 1.5 eV too narrow.", "r²SCAN+U+rVV10 can choose the wrong magnetic order, or give one to a crystal that really has none."], "structure": {"cell": {"a": 10.765}, "sites": [["Cs", "8c", 0.25, 0.25, 0.25], ["Rb", "4a", 0, 0, 0], ["Cr", "4b", 0.5, 0.5, 0.5], ["Cl", "24e", 0.2816, 0, 0]], "relaxed_in": "r²SCAN+U+rVV10 (U = 1 eV on Cr)", "before_relaxation": {"source": "a calculated one from the Alexandria database", "space_group": "Fm-3m", "cell": {"a": 11.009}, "sites": [["Cs", "8c", 0.25, 0.25, 0.25], ["Rb", "4a", 0, 0, 0], ["Cr", "4b", 0.5, 0.5, 0.5], ["Cl", "24e", 0.2848, 0, 0]]}}, "values": {"formation_energy_eV_per_atom": -1.984, "energy_above_hull_meV_per_atom": 11, "band_gap_eV": 3.27, "gap_is_direct": true, "least_direct_gap_eV": 3.27, "density_g_per_cm3": 3.28, "volume_Å3_per_atom": 31.19, "magnetic_order": "antiferromagnetic", "kind_of_order_is_decided_in_this_method": true, "net_moment_μB_per_formula_unit": 0.0, "dimensions_of_bonding": 3, "is_polar": false, "nearest_neighbours_Å": {"Cr–Cl": 2.35, "Rb–Cl": 3.03, "Cs–Cl": 3.82}, "neighbours": {"Cs": "12 Cl at 3.82 Å [CsCl₁₂ cuboctahedron]", "Rb": "6 Cl at 3.03 Å [RbCl₆ octahedron]", "Cr": "6 Cl at 2.35 Å [CrCl₆ octahedron]", "Cl": "1 Cr at 2.35 Å, 1 Rb at 3.03 Å and 4 Cs at 3.82 Å"}, "lowest_mixture_of_other_formulas": [{"formula": "Cs3Cr2Cl9", "space_group": "P6_3/mmc", "share_of_atoms": 0.7, "formation_energy_eV_per_atom": -1.889, "structure_is_from": "the Materials Project"}, {"formula": "RbCl", "space_group": "Pm-3m", "share_of_atoms": 0.2, "formation_energy_eV_per_atom": -2.226, "structure_is_from": "the Materials Project"}, {"formula": "CsCl", "space_group": "Pm-3m", "share_of_atoms": 0.1, "formation_energy_eV_per_atom": -2.285, "structure_is_from": "the Materials Project"}], "energy_above_that_mixture_meV_per_atom": 11}, "notes_on_the_results": {"notes": ["The RbCl in the mixture lies 5 meV per atom below its usual form, which is in space group Fm-3m (COD 9009736).", "The spins lie 7.6 Å or more apart and hardly couple, so they would be paramagnetic at all but the lowest temperatures.", "Occupations of the d shells' natural orbitals, out of 1 for each spin, with U = 1 eV on Cr: Cr, majority 0.98 × 3, 0.37 × 2 and minority 0.25 × 2, 0.08 × 3."]}, "run_times": {"relaxation_and_ground_state": ["The learned potential PET-OMat, first guess at the structure, which DFT may not use (10 atoms): 9 s on 4 vCPUs (AMD EPYC).", "r²SCAN+U+rVV10 single point, 5 runs (10 atoms, spin-polarised): from 8 s (3×3×3 k-mesh, light settings) to 30 s (128 k-points) on 4 vCPUs (Intel Xeon), summing to 80 s.", "r²SCAN+U+rVV10 single point, 3 runs (20 atoms, spin-polarised): from 11 s (32 k-points, light settings) to 18 s (64 k-points) on 16 vCPUs (Intel Xeon), summing to 41 s.", "r²SCAN+U+rVV10 relaxation (10 atoms, 3×3×3 k-mesh, spin-polarised, 5 steps): 40 s on 4 vCPUs (Intel Xeon).", "r²SCAN+U+rVV10 single point (10 atoms, 3×3×3 k-mesh, light settings): 13 s on 4 vCPUs (Intel Xeon).", "r²SCAN+U+rVV10 single point with band energies, 2 runs (20 atoms, 64 k-points, spin-polarised): 32 s (bands at 26 k-points) and 32 s (bands at 21 k-points) on 16 vCPUs (Intel Xeon).", "Together these used 37 vCPU-minutes."]}}